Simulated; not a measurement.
{"formula": "WMoCo6", "space_group": "P-6m2", "property": "magnetic ground state among collinear orders", "method": {"name": "r²SCAN", "program": "dft", "known_error": "On metals of V to Ni other than oxides and halides in our tests, it told rightly whether a magnet has a net moment or is an antiferromagnet in 82 of 96, made strong magnets' net moments 14% too large on average, and gave moments to 13 of 22 that have no magnetic order. Its competing phases and elements may have used any of our builds. Put on one zero, their energies agreed within 0.13 meV per atom in nine of ten, but about one magnetic run in fifty ended in another state."}, "notes": ["The moments are spins alone, and a site's is that within a sphere whose radius is about 0.4 of its atom's shortest bond.", "A label such as Co1 counts that element's sites, in the structure's order.", "The values with spin–orbit coupling rest on a further run, with no atom moved and the spins started along c. All the others leave it out.", "r²SCAN puts the magnetic metals Cr, Fe and Co too low in energy beside many of their compounds, so one that has been made can seem unstable, most of all where that element is among its competing phases.", "Plain r²SCAN's moments in the antiferromagnetic metals that we tested were about right where the measured ones are large, but 1 to 2 μB too high where those are about 2 μB or less. Plain r²SCAN also gives moments, small or large, to many metals that have no magnetic order."], "caution": "Some of these results are doubtful; see the notes after them.", "structure": {"cell": {"a": 5.073, "c": 4.131}, "sites": [["W", "1a", 0, 0, 0], ["Mo", "1d", "1/3", "2/3", 0.5], ["Co", "3j", 0.5037, 0.4963, 0], ["Co", "3k", 0.829, 0.171, 0.5]], "relaxed_in": "r²SCAN", "starting_structure": "a calculated one from the Alexandria database"}, "values": {"magnetic_order": "antiferromagnetic", "kind_of_order_is_decided_in_this_method": true, "net_moment_μB_per_formula_unit": 0.0, "site_moments_μB": {"W": [0.06, -0.06], "Mo": [0.06, -0.06], "Co1": [1.22, -1.22, 1.16, -1.16], "Co2": [1.18, -1.18]}, "with_spin_orbit": {"sizes_of_spin_moments_μB": {"Co": 1.18}}, "without_it_on_the_same_k_points": {"sizes_of_spin_moments_μB": {"Co": 1.18}}, "list_of_orders": [{"order": "the ground state's order (spins opposed in none of the Co2–Co2 pairs at 2.46 Å, none of the Co1–Co2 pairs at 2.50 Å and 2/3 of the Co1–Co1 pairs at 2.58 Å)", "energy_meV_per_magnetic_atom": -27}, {"order": "parallel spins (0.8 μB on Co)", "energy_meV_per_magnetic_atom": 0}, {"order": "spins opposed in 2/3 of the Co2–Co2 pairs at 2.46 Å, 1/3 of the Co1–Co2 pairs at 2.50 Å and none of the Co1–Co1 pairs at 2.58 Å (0.5 to 1.1 μB on Co)", "energy_meV_per_magnetic_atom": 1.8}]}, "ground_state": {"method": "r²SCAN", "program": "dft", "energy_above_hull_meV_per_atom": 97}, "notes_on_the_results": {"notes": ["By their coarse meshes of k-points, the list's energies can be several meV off.", "Spins are parallel out to 2.51 Å, and opposed in 2/3 of the Co1–Co1 pairs at 2.59 Å and in 2/3 of the Co2–Co2 pairs at 2.60 Å.", "This is the lowest state found from 16 collinear starts. The list's distances and energies, per Co, are from rougher runs with fewer k-points, on the structure relaxed from parallel spins. With the two compared states relaxed and with the full k-points, this state lies 31 meV per Co below parallel spins. The list leaves out further states, from +14.4 up.", "By our own fit to the orders' energies, the couplings compete. So a non-collinear order, which this search leaves out, may be lower.", "In its magnetic order, a distortion strains the crystal by up to 0.7% and shifts atoms by up to 0.01 Å, which is averaged out in the structure that is given."]}}